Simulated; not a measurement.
{"series": "AlH2F*, on the clean faces of conductors", "what_changes": "the face", "about": "These values are gathered from the members' own records, and the series may have further members that aren't given here. A pair of members is compared in the methods that have both. The methods disagree on it if two put it in opposite orders, each by more than any stated margin, and it's otherwise too close to tell if one is within that margin. Signs are counted likewise. A percentage is null where the mean size is within the margin. Agreement between methods doesn't show that they're right.", "quantities": [{"quantity": "the energy of AlH2F(g) → AlH2F*, in eV", "methods_and_checks": ["Plane-wave PAW DFT. rev-vdW-DF2 made the structures and vibrations, from starts that learned potentials proposed, and r²SCAN+rVV10, optB88-vdW and RPBE are single points on those structures. optB88-vdW is close kin to rev-vdW-DF2, so their agreement shows little, and RPBE has no dispersion, so it binds large fragments too weakly. A star marks what is adsorbed. Each fragment is alone in its cell on a clean face, where a film that grows is crowded and rough. Energies are electronic, with no zero-point energy unless they say so. Against 9 binding energies of H, O and small molecules on Ru, Rh and Ir, derived from measurements, the mean absolute error was 0.33 eV (29% of the mean size) in rev-vdW-DF2, 0.49 (43%) in r²SCAN+rVV10, 0.33 (29%) in optB88-vdW and 0.29 (25%) in RPBE. In rev-vdW-DF2, all of them were too strong. RPBE's error is mostly that of NH₃ and two alkanes, which it binds too weakly or not at all. In rev-vdW-DF2, 7 differences between them of over 0.2 eV (0.61 on average) were 25% off, and 100% had the right sign. So rev-vdW-DF2 missed our pass mark (0.2 eV and 25%, with differences under 50% off and 85% right in sign). Trends between faces are barely tested. No measured case had a halogen, a precursor or a large ligand, or was on Mo or a compound. In all 26 whole reactions that were checked against tabulated enthalpies (of metal halides, carbonyls and RuO₄), all four methods put the way from the gaseous precursor to the film too far uphill, by a mean 1.6 to 1.9 eV a molecule (47% to 57% of the mean size). Their spread doesn't show this error, and how it's shared among the steps is unknown."], "members": [{"member": "Al₃Ta(110)", "rev-vdW-DF2": -2.03, "r²SCAN+rVV10": -2.33, "optB88-vdW": -2.0, "RPBE": -1.58}, {"member": "Al₃Ti(110)", "rev-vdW-DF2": -1.83, "r²SCAN+rVV10": -2.11, "optB88-vdW": -1.8, "RPBE": -1.39}, {"member": "CoAl(110)", "rev-vdW-DF2": -3.45, "r²SCAN+rVV10": -4.0, "optB88-vdW": -3.25, "RPBE": -2.94}, {"member": "D0₂₃-ZrAl₃(110)", "rev-vdW-DF2": -2.04, "r²SCAN+rVV10": -2.32, "optB88-vdW": -2.0, "RPBE": -1.61}, {"member": "Ir(111)", "rev-vdW-DF2": -4.04, "r²SCAN+rVV10": -4.71, "optB88-vdW": -3.88, "RPBE": -3.45}, {"member": "IrAl(110)", "note": "It is 1.47 eV higher in rev-vdW-DF2 in the lowest pose found with no bond past the usual limit.", "rev-vdW-DF2": -3.53, "r²SCAN+rVV10": -4.16, "optB88-vdW": -3.31, "RPBE": -3.08}, {"member": "Mo(110)", "note": "In DFT 2 of its 3 starts didn't stay whole, and the lowest of those became AlF* + 2 H*, so this minimum may be a high and short-lived one, whose energy is no guide to how strongly the face binds it.", "rev-vdW-DF2": -3.0, "r²SCAN+rVV10": -3.38, "optB88-vdW": -2.91, "RPBE": -2.55}, {"member": "NiAl(100)", "rev-vdW-DF2": -2.59, "r²SCAN+rVV10": -2.94, "optB88-vdW": -2.57, "RPBE": -2.19}, {"member": "NiAl(110)", "rev-vdW-DF2": -2.0, "r²SCAN+rVV10": -2.41, "optB88-vdW": -1.93, "RPBE": -1.41}, {"member": "Ni₂Al₃(10-11)", "rev-vdW-DF2": -2.28, "r²SCAN+rVV10": -2.52, "optB88-vdW": -2.33, "RPBE": -1.86}, {"member": "Rh(111)", "note": "It is 1.18 eV higher in rev-vdW-DF2 in the lowest pose found with no bond past the usual limit.", "rev-vdW-DF2": -3.57, "r²SCAN+rVV10": -4.12, "optB88-vdW": -3.43, "RPBE": -2.95}, {"member": "RhAl(110)", "rev-vdW-DF2": -3.07, "r²SCAN+rVV10": -3.59, "optB88-vdW": -2.87, "RPBE": -2.58}, {"member": "Ru(0001)", "rev-vdW-DF2": -3.51, "r²SCAN+rVV10": -4.02, "optB88-vdW": -3.36, "RPBE": -2.93}, {"member": "RuAl(100)", "rev-vdW-DF2": -2.37, "r²SCAN+rVV10": -2.67, "optB88-vdW": -2.38, "RPBE": -1.9}, {"member": "RuAl(110)", "rev-vdW-DF2": -3.77, "r²SCAN+rVV10": -4.31, "optB88-vdW": -3.59, "RPBE": -3.28}, {"member": "W(110)", "note": "In DFT 1 of its 3 starts didn't stay whole, and the lowest of those became AlHF* + H*, so this minimum may be a high and short-lived one, whose energy is no guide to how strongly the face binds it.", "rev-vdW-DF2": -3.29, "r²SCAN+rVV10": -3.8, "optB88-vdW": -3.17, "RPBE": -2.87}, {"member": "γ-TiAl(110)", "note": "It is 0.12 eV higher in rev-vdW-DF2 in the lowest pose found with no bond past the usual limit.", "rev-vdW-DF2": -1.99, "r²SCAN+rVV10": -2.28, "optB88-vdW": -1.92, "RPBE": -1.54}], "agreement": {"margin": 0.05, "all methods but RPBE": {"on_each_member's_sign": {"agree": 17, "disagree": 0}, "on_each_pair's_order": {"agree": 125, "disagree": 2, "too_close_to_tell": 9}}, "all methods": {"on_each_member's_sign": {"agree": 17, "disagree": 0}, "on_each_pair's_order": {"agree": 122, "disagree": 4, "too_close_to_tell": 10}}, "r²SCAN+rVV10 against rev-vdW-DF2": {"on_each_member's_sign": {"agree": 17, "disagree": 0}, "on_each_pair's_order": {"agree": 127, "disagree": 0, "too_close_to_tell": 9}, "mean_difference": -0.43, "mean_absolute_difference_as_percent_of_the_mean_size": 15.1, "mean_absolute_difference_in_changes_between_members_as_percent_of_their_mean_size": 18.5}, "optB88-vdW against rev-vdW-DF2": {"on_each_member's_sign": {"agree": 17, "disagree": 0}, "on_each_pair's_order": {"agree": 126, "disagree": 0, "too_close_to_tell": 10}, "mean_difference": 0.0976, "mean_absolute_difference_as_percent_of_the_mean_size": 3.7, "mean_absolute_difference_in_changes_between_members_as_percent_of_their_mean_size": 11.1}, "RPBE against rev-vdW-DF2": {"on_each_member's_sign": {"agree": 17, "disagree": 0}, "on_each_pair's_order": {"agree": 122, "disagree": 0, "too_close_to_tell": 14}, "mean_difference": 0.485, "mean_absolute_difference_as_percent_of_the_mean_size": 17.1, "mean_absolute_difference_in_changes_between_members_as_percent_of_their_mean_size": 8.9}}}]}